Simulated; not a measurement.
{"formula": "Ti5Ru4Ir", "space_group": "P4/mmm", "property": "plasma frequency and Fermi velocity", "method": {"name": "r²SCAN", "program": "The DFT code and BoltzTraP2 26.3.1", "known_error": "In our tests on 28 metals, its plasma frequencies missed the measured ones by 13% in the median and were mostly too high, most of all in the magnets Fe and FeSn, at 1.7 and 2.6 times the measured."}, "notes": ["BoltzTraP2 interpolated the bands from 2277 irreducible k-points. The sums over the Fermi surface are at 300 K, without spin–orbit coupling. The plasma frequency is Drude's, unscreened. All electrons are taken to have one mean free path λ, which isn't calculated. Correlations that make electrons heavier are left out.", "These are the figures of the magnetic order that is given, and can change much with that order."], "caution": "The crystal's structure or ground state is in some doubt; see the notes after the results.", "structure": {"cell": {"a": 3.075, "c": 15.322}, "sites": [["Ti", "1a", 0, 0, 0], ["Ti", "2g", 0, 0, 0.1986], ["Ti", "2g", 0, 0, 0.3969], ["Ru", "2h", 0.5, 0.5, 0.1], ["Ru", "2h", 0.5, 0.5, 0.3], ["Ir", "1d", 0.5, 0.5, 0.5]], "relaxed_in": "r²SCAN", "starting_structure": "a calculated one from the Alexandria database"}, "values": {"plasma_frequency_eV": 3.91, "rms_fermi_velocity_1e5_m_per_s": 4.98, "resistivity_times_mean_free_path_1e-16_ohm_m2": 16.8, "lowest_plasma_frequency_eV": 3.56, "highest_plasma_frequency_eV": 4.07, "resistivity_times_mean_free_path_along_best_axis_1e-16_ohm_m2": 15.2, "resistivity_times_mean_free_path_along_worst_axis_1e-16_ohm_m2": 21.2, "spin_polarisation_of_current_percent": 6}, "ground_state": {"method": "r²SCAN", "program": "dft", "energy_above_hull_meV_per_atom": 15, "magnetic_order": "ferromagnetic", "kind_of_order_is_decided_in_this_method": false}, "notes_on_the_results": {"notes": ["The plasma frequency is 4.07 eV in the ab plane and 3.56 along c, with a root mean square of 3.91.", "The resistivity times λ is 15.2 × 10⁻¹⁶ Ω m² in the ab plane and 21.2 along c, with a harmonic mean of 16.8.", "The mean plasma frequency is 2.85 eV for the majority spin and 2.68 eV for the minority spin, which add in squares. In these sums the two spins have 0.19 and 0.15 states per eV and atom, with root-mean-square velocities of 4.89 and 5.08 × 10⁵ m/s. With one relaxation time, the current's spin polarisation is 6%, in favour of the majority spin.", "The remaining notes are on the crystal's structure and ground state.", "The magnetic order is undecided, since the lowest states are too close to rank with confidence. DFT often gives a metal weak moments that the real one lacks, so this one's may not be real.", "The moments vanish in a run with spin–orbit coupling, so the magnetic order that is given may exist only without it."]}, "run_times": {"this_property": ["r²SCAN single point with band energies, 14 runs (10 atoms, 676 k-points, spin-polarised): from 14 s (bands at 63 k-points) to 39 s (bands at 320 k-points) on 16 vCPUs (AMD EPYC), summing to 6.0 min.", "BoltzTraP2, band interpolation and Boltzmann transport, 5 runs (10 atoms): from 6 s (19 bands, 63 irreducible k-points) to 43 s (21 bands, 2,277 irreducible k-points) on 4 vCPUs (Intel Xeon), summing to 84 s.", "Together these used 1.7 vCPU-hours."]}}